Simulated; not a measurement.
{"formula": "V2O3F", "space_group": "Amm2", "property": "relaxed structure and formation energy", "method": {"name": "r²SCAN+U (U = 1 eV on V)", "program": "dft", "known_error": "On oxides and halides with a U in our tests, it missed measured formation enthalpies by 0.03 eV per atom and volumes by 1% on average. Its competing phases and elements may have used any of our builds. Put on one zero, their energies agreed within 0.13 meV per atom in nine of ten, but about one magnetic run in fifty ended in another state."}, "notes": ["A learned potential took the relaxation's first steps, and DFT finished it. No distortion of lower symmetry was looked for, except any that an order of spins or orbitals brings, so the crystal may be unstable against one.", "The hull is built from a list of measured and predicted phases of these elements, in the same method. Most of those were relaxed by a learned potential and then loosely by DFT, which in a few left the potential's cell as it was.", "The energies of the metals with a U, and of O₂, F₂ and Cl₂, each have a shift that is fitted to measured formation enthalpies.", "In our tests on fluorides of Cr and Co, the method favoured the metal's higher valence by about 0.2 eV per metal atom, which bears on the energy above the hull.", "A label such as V1 counts that element's sites, in the structure's order.", "The formation energy is relative to V's fitted energy, O₂'s fitted energy and F₂'s fitted energy.", "In our tests on oxides, the gap in r²SCAN with a U missed measured ones by 0.5 eV on average, and was about as often too wide as too narrow.", "r²SCAN+U can choose the wrong magnetic order, or give one to a crystal that really has none."], "caution": "Some of these results are doubtful; see the notes after them.", "structure": {"cell": {"a": 8.885, "b": 6.28, "c": 6.844}, "sites": [["V", "2a", 0, 0, 0], ["V", "2b", 0.5, 0, 0.4529], ["V", "4c", 0.1671, 0, 0.4469], ["V", "4c", 0.3329, 0, 0.898], ["O", "2a", 0, 0, 0.2524], ["O", "4c", 0.334, 0, 0.6435], ["O", "4e", 0.5, 0.1937, 0.9438], ["O", "8f", 0.1663, 0.1934, 0.9483], ["F", "2a", 0, 0, 0.6419], ["F", "4c", 0.3325, 0, 0.2513]], "relaxed_in": "r²SCAN+U (U = 1 eV on V)", "before_relaxation": {"source": "a calculated one from the Materials Project", "space_group": "Amm2", "cell": {"a": 8.928, "b": 6.275, "c": 6.729}, "sites": [["V", "2a", 0, 0, 0], ["V", "2b", 0.5, 0, 0.4649], ["V", "4c", 0.1676, 0, 0.4537], ["V", "4c", 0.334, 0, 0.9138], ["O", "2a", 0, 0, 0.2609], ["O", "4c", 0.3347, 0, 0.6489], ["O", "4e", 0.5, 0.1968, 0.9521], ["O", "8f", 0.1661, 0.1962, 0.9552], ["F", "2a", 0, 0, 0.6528], ["F", "4c", 0.3323, 0, 0.2535]]}}, "values": {"formation_energy_eV_per_atom": -2.667, "energy_above_hull_meV_per_atom": 2, "band_gap_eV": 0.74, "gap_is_direct": false, "least_direct_gap_eV": 0.83, "density_g_per_cm3": 4.41, "volume_Å3_per_atom": 10.61, "magnetic_order": "ferromagnetic", "kind_of_order_is_decided_in_this_method": true, "net_moment_μB_per_formula_unit": 3.0, "dimensions_of_bonding": 3, "is_polar": true, "nearest_neighbours_Å": {"V–O": 1.73, "V–F": 1.99}, "neighbours": {"V1": "5 O (1 at 1.73 and 4 at 1.95 Å) and 1 F at 2.45 Å", "V2 and V3": "4 O at 1.92 to 2.00 Å and 2 F at 1.99 to 2.03 Å [VO₄F₂ octahedron, angles 84 to 97°]", "V4": "5 O (1 at 1.74 and 4 at 1.95 Å) and 1 F at 2.42 Å", "O1 and O2": "3 V (1 at 1.73 to 1.74 and 2 at 1.97 to 2.00 Å)", "O3 and O4": "3 V at 1.92 to 1.95 Å", "F1 and F2": "3 V (2 at 1.99 to 2.03 and 1 at 2.42 to 2.45 Å, the nearest two 95 to 96° apart)"}, "shortest_distances_of_other_pairs_Å": {"V–V": 2.96}, "lowest_mixture_of_other_formulas": [{"formula": "V3O5F", "space_group": "Pmn2_1", "share_of_atoms": 0.75, "formation_energy_eV_per_atom": -2.609, "structure_is_from": "the Materials Project"}, {"formula": "VOF", "space_group": "Pmn2_1", "share_of_atoms": 0.25, "formation_energy_eV_per_atom": -2.847, "structure_is_from": "our own calculations"}], "energy_above_that_mixture_meV_per_atom": 2}, "measured": ["Measured on V2O3F (rutile, P42/mnm): density 4.57 g/cm³ (X-ray density, X-ray cell)."], "notes_on_the_results": {"notes": ["Through their 5 O and 1 F, V1 and V4 each share edges with 2 V, and corners with 8 V (V–O/F–V 128 to 133°). Through their 4 O and 2 F, V2 and V3 each share edges with 2 V, and corners with 8 V (V–O/F–V 128 to 133°).", "Another structure of this formula, one from the Materials Project in space group Imma, lies 3 meV per atom below the crystal, which counts as a tie, and has nearly the same volume.", "Occupations of the d shells' natural orbitals, out of 1 for each spin, with U = 1 eV on V: V1, majority 0.96, 0.34, 0.33, 0.30 × 2 and minority 0.27, 0.25, 0.17 × 2, 0.08; V2, majority 0.97, 0.92, 0.29, 0.20, 0.18 and minority 0.23, 0.18, 0.11, 0.08, 0.06; V3, majority 0.98, 0.91, 0.29, 0.20, 0.17 and minority 0.24, 0.17, 0.11, 0.08, 0.06; V4, majority 0.96, 0.34, 0.33, 0.31, 0.30 and minority 0.27, 0.25, 0.17, 0.16, 0.08.", "The electrons with a U may settle in several states, and this is the lowest that a search found in this cell.", "The band gap is indirect, from the zone-boundary point k = (0.5, 0, 1) to a point near k = (0.13, 0.42, 0). Both edges of the gap belong to the majority spin. The least direct gap within one spin lies at a point near k = (0.3, 0, 1). Here k is in the reciprocal axes of the conventional cell."]}, "run_times": {"relaxation_and_ground_state": ["The learned potential PET-OMat, first guess at the structure, which DFT may not use (18 atoms): 8 s on 4 vCPUs (Intel Xeon).", "r²SCAN+U single point, 14 runs (18 atoms): from 8 s (32 k-points, spin-polarised, light settings) to 76 s (100 k-points, spin-polarised, light settings) on 4 vCPUs (Intel Xeon), summing to 8.9 min.", "r²SCAN+U single point, 27 runs (spin-polarised): from 10 s (18 atoms, 100 k-points, light settings) to 65 s (72 atoms, 36 k-points, light settings) on 16 vCPUs, summing to 9.2 min.", "r²SCAN+U search for the lowest filling of the orbitals, 2 runs (18 atoms, 16 k-points, spin-polarised, light settings): 30 s to 3.0 min each on 4 vCPUs (Intel Xeon).", "r²SCAN+U relaxation, 5 runs (spin-polarised): from 19 s (18 atoms, 100 k-points, 7 steps) to 40 s (36 atoms, 24 k-points, 7 steps) on 16 vCPUs (AMD EPYC), summing to 2.3 min.", "r²SCAN+U single point with band energies, 2 runs (18 atoms, 192 k-points, spin-polarised): 19 s (bands at 33 k-points) and 67 s (bands at 135 k-points) on 16 vCPUs (Intel Xeon).", "Together these used 4.3 vCPU-hours."]}}